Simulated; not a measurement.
{"formula": "GaAl2(PO4)3", "space_group": "C2", "property": "band gap", "method": {"name": "HSE06, without phonons or spin–orbit coupling, but for the values that name the coupling", "program": "dft"}, "notes": ["HSE06's band edges were sought on its k-mesh, at points where the ground state's bands lie at or near their edges, and where its own levels pointed to a narrower gap. So a place that symmetry doesn't fix is usually taken from those bands, and is only rough.", "Coordinates of k are in the reciprocal axes of the conventional cell."], "structure": {"cell": {"a": 8.539, "b": 4.942, "c": 10.993, "beta": 90.58}, "sites": [["Ga", "2a", 0, 0.0021, 0], ["Al", "4c", 0.2304, 0.6976, 0.3329], ["P", "2b", 0, 0.0005, 0.5], ["P", "4c", 0.2292, 0.6994, 0.8322], ["O", "4c", 0.06, 0.8204, 0.3974], ["O", "4c", 0.0674, 0.7994, 0.8721], ["O", "4c", 0.1304, 0.1819, 0.55], ["O", "4c", 0.1589, 0.212, 0.0578], ["O", "4c", 0.2068, 0.3771, 0.2699], ["O", "4c", 0.2108, 0.4106, 0.7849]], "relaxed_in": "r²SCAN", "starting_structure": "a calculated one from the Materials Project"}, "values": {"band_gap_eV": 7.21, "gap_type": "indirect", "valence_top_at": "near k = (1, 0.28, 0)", "conduction_bottom_at": "Γ", "least_direct_gap_eV": 7.32, "least_direct_gap_at": "Γ", "band_gap_with_spin_orbit_eV": 7.21}, "ground_state": {"method": "r²SCAN", "program": "dft", "energy_above_hull_meV_per_atom": 0, "band_gap_eV": 5.97, "magnetic_order": "none"}, "notes_on_the_results": {"notes": ["Spin–orbit coupling doesn't change the gap in r²SCAN on this structure, and so is taken not to change HSE06's."], "on_the_method": {"known_error": "In our tests on 19 crystals other than halides to which it gave over 6 eV, HSE06 missed the measured gap, mostly an edge of absorption, by 0.65 eV on average, and was usually too narrow."}}, "run_times": {"this_property": ["HSE06 single point with band energies (18 atoms, 30 k-points, bands at 5 k-points): 18 s on 16 vCPUs (AMD EPYC).", "r²SCAN+SOC single point with band energies (18 atoms, 50 k-points, with a search for the band edges over many further k-points): 45 s on 16 vCPUs (AMD EPYC).", "Together these used 17 vCPU-minutes.", "Of these, the runs added for a study of the band edges with spin–orbit coupling (methods run: r²SCAN+SOC) used 12 vCPU-minutes.", "A calculation may also rest on runs that weren't added for it."]}}